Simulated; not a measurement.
{"formula": "CaAu(SeO3)2", "space_group": "C2/c", "property": "band gap", "method": {"name": "HSE06, without phonons or spin–orbit coupling, but for the values that name the coupling", "program": "dft", "known_error": "We have no test on such magnets, and in our tests on 44 magnetic insulators of 3d metals HSE06 missed the measured gap by 0.7 eV on average."}, "notes": ["Whether the gap is direct is judged in the zone of the magnetic cell, which is twice as large as the crystal's primitive cell and folds its bands.", "That is with the moments along c, and is only an estimate, since a magnet's band edges may be other states in the two methods.", "The remaining notes are on the crystal's structure and ground state.", "r²SCAN can choose the wrong magnetic order, or give one to a crystal that really has none."], "values": {"band_gap_eV": 2.33, "gap_type": "indirect, but nearly direct", "least_direct_gap_eV": 2.36, "band_gap_with_spin_orbit_eV": 2.29, "sizes_of_the_largest_moments_within_atomic_spheres_μB": {"Au": 0.51, "O": 0.11}}, "structure": {"cell": {"a": 7.769, "b": 5.279, "c": 14.976, "beta": 92.55}, "sites": [["Ca", "4e", 0, 0.0724, 0.25], ["Au", "4a", 0, 0, 0], ["Se", "8f", 0.1341, 0.5024, 0.1084], ["O", "8f", -0.0315, 0.2101, 0.878], ["O", "8f", 0.0419, 0.2988, 0.4023], ["O", "8f", 0.2008, 0.4332, 0.2127]], "relaxed_in": "r²SCAN", "starting_structure": "a calculated one from the Open Quantum Materials Database"}, "ground_state": {"method": "r²SCAN", "program": "dft", "energy_above_hull_meV_per_atom": 88, "band_gap_eV": 1.07, "band_gap_with_spin_orbit_eV": 1.03, "magnetic_order": "antiferromagnetic"}, "notes_on_the_results": {"notes": ["The gap with spin–orbit coupling is HSE06's, less the 0.04 eV that the coupling takes from the gap in r²SCAN on this structure."]}, "run_times": {"this_property": ["HSE06 single point with band energies (40 atoms, 18 k-points, bands at 8 k-points, spin-polarised): 2.3 min on 32 vCPUs (Intel Xeon)."]}}